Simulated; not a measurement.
{"step": "Hf(CH3NCH2)* → Hf* + CH3NCH2*", "face": "HfSi(210)", "about": "Part of a network of reactions for the thermal atomic layer deposition of HfSi on itself. The slab was cut from the crystal at rev-vdW-DF2's lattice (a = 6.878, b = 3.778, c = 5.234 Å), and is 6.0 Å thick, with its lowest 42% of atoms held and Si outermost. In rev-vdW-DF2 it had the lowest surface energy of 39 endings of 9 low-index faces that aren't polar, each in its smallest cell, at chemical potentials midway between those of the film's equilibria with its two neighbouring solids. In rev-vdW-DF2's tests of this slab with Cl, CO and an adatom, a finer k-mesh than the energies' moved an energy of adsorption by up to 0.004 eV (0.2%), a wider cell (where the site was the same) by 0.009 eV (0.5%), and more held layers by 0.07 eV (4.1%), where the percentages are of those energies' mean size.", "method": "Plane-wave PAW DFT in our DFT code. rev-vdW-DF2 made the structures and vibrations, from starts that learned potentials proposed, and r²SCAN+rVV10, optB88-vdW and RPBE are single points on those structures. optB88-vdW is close kin to rev-vdW-DF2, so their agreement shows little, and RPBE has no dispersion, so it binds large fragments too weakly. A star marks what is adsorbed. Each fragment is alone in its cell on a clean face, where a film that grows is crowded and rough. Energies are electronic, with no zero-point energy unless they say so. The slab is Hf24Si24, with its lowest 20 atoms held, in a cell of 1.07 nm² by 22.5 Å, with a dipole correction. Its k-mesh is 2×2 shifted for structures and 3×3 for energies, which are extrapolated from a Gaussian smearing of 0.2 eV. Each energy had a search for lower electronic states. rev-vdW-DF2's also tested for a magnet, and the other methods have spin only where it found one. Wavenumbers are with the slab held still, so by the reduced mass the stretch of a bond to one of its atoms is too low, by up to about half where that atom is much the lighter. Reactants and products are each at their lowest found, and apart, from runs that aren't among those timed here. Atoms count as bonded within 1.22 times the sum of their covalent radii plus 0.1 Å, and hollows of different stacking aren't told apart.", "search": "The learned potential PET-MAD began 18 scans and 40 guesses with the bonds half made, and refined the lowest, which it also tried at 24 other places. Another learned potential climbed from 32 copies of the lowest tops. DFT tried 4 of the lowest paths, and a lower one may exist. Moves between sites and conformers are taken to be faster than the step. One calculator jumped between all these structures, which is the likely cause of any warning on its trajectory's energy.", "known_errors": ["Against 15 barriers of small molecules on Ru, Rh, Ir and NiAl, derived from measurements (three are those of functionals that match molecular beams, one of them RPBE), the mean absolute error was 0.41 eV (46% of the mean size) in rev-vdW-DF2, 0.50 (55%) in r²SCAN+rVV10, 0.35 (39%) in optB88-vdW and 0.16 (18%) in RPBE. On average rev-vdW-DF2 put the 7 from the gas 0.56 eV (77%) too low, the 5 splittings on the surface 0.29 eV (31%) too low and the 3 recombinations 0.28 eV (22%) too high. In rev-vdW-DF2, 29 differences between them of over 0.2 eV (0.87 on average) were 58% off, and 86% had the right sign. So rev-vdW-DF2 missed our pass mark (0.2 eV and 25%, with differences under 50% off and 85% right in sign). RPBE met it. Trends between faces are barely tested. No measured case had a halogen, a precursor or a large ligand, or was on Mo or a silicide.", "In all 26 whole reactions that were checked against tabulated enthalpies (of metal halides, carbonyls and RuO₄), all four methods put the way from the gaseous precursor to the film too far uphill, by a mean 1.6 to 1.9 eV a molecule (47% to 57% of the mean size). Their spread doesn't show this error, and how it's shared among the steps is unknown.", "A random 162 steps were searched again on PET-MAD alone, about three times as hard and from another seed. In rev-vdW-DF2 its top was over 0.1 eV lower (about 14% of a typical barrier) in 24, and that much higher in 11. Only 10 of the lower ones were converged saddles that lead to the products, and those were at most 0.5 eV lower.", "As a test of the program alone, VASP made r²SCAN+rVV10 single points on the same structures for 1099 steps of smaller fragments without spin. Its barriers differed from our DFT code's by a mean 0.004 eV (0.6% of their mean size), and by at most 0.03."], "outcome": "The top is a saddle that was converged on DFT's forces, with a negative curvature along its mode. DFT relaxations from its two sides gave the structures before and after it. Those could stop at 0.05 eV/Å, so either may be a shelf and no true minimum.", "top_above_the_reactants_eV": {"rev-vdW-DF2": 1.27, "r²SCAN+rVV10": 1.51, "optB88-vdW": 1.31, "RPBE": 1.75, "range": "0.48 eV, 33% of their mean size (0.24 eV without RPBE)"}, "reaction_energy_eV": {"rev-vdW-DF2": 1.04, "r²SCAN+rVV10": 1.3, "optB88-vdW": 1.11, "RPBE": 1.51, "range": "0.47 eV, 38% of their mean size (0.26 eV without RPBE)", "signs": "agree"}, "rates": {"about": "By transition-state theory, at kT/h over the highest in free energy of the top and the two sides, with no tunnelling, diffusion or count of equivalent paths. Where two fragments meet, a constant is per site, and is to be multiplied by both coverages. The adsorbate's atoms vibrate harmonically on a rigid slab, with imaginary modes and those under 50 cm⁻¹ raised to that, which understates the entropy of what is loosely bound.", "°C": [200, 300, 400], "forward": {"rev-vdW-DF2_zero_point_change_to_the_top_eV": -0.01, "rev-vdW-DF2_prefactor_over_the_top_at_300_°C_per_s": "9.0e+11", "log10_rate_constant_per_s": {"rev-vdW-DF2": [-1.5, 0.9, 2.5], "r²SCAN+rVV10": [-4.0, -1.3, 0.7], "optB88-vdW": [-1.9, 0.5, 2.2], "RPBE": [-6.6, -3.4, -1.1], "range": [5.1, 4.3, 3.6], "range_without_RPBE": [2.5, 2.2, 1.8]}}, "backward": {"rev-vdW-DF2_zero_point_change_to_the_top_eV": -0.03, "rev-vdW-DF2_prefactor_over_the_top_at_300_°C_per_s": "4.6e+12", "log10_rate_constant_per_s": {"rev-vdW-DF2": [10.5, 10.9, 11.2], "r²SCAN+rVV10": [10.7, 11.1, 11.3], "optB88-vdW": [10.8, 11.1, 11.4], "RPBE": [10.4, 10.8, 11.1], "range": [0.4, 0.3, 0.3], "range_without_RPBE": [0.3, 0.2, 0.2]}}}, "in_rev-vdW-DF2": {"apart": {"Hf(CH3NCH2)*": "Hf to 4 Hf and 2 Si; C to 1 Hf; H to 1 Hf", "Hf*": "Hf to 4 Hf and 2 Si", "CH3NCH2*": "C to 2 Hf; H to 1 Hf; N to 1 Hf and 1 Si"}, "along_the_path": {"before": {"eV_against_the_top_on_the_structures_mesh": -0.72, "parting_Hf1–N5_Å": 2.15, "bonded": "Hf to 3 Hf and 2 Si; C to 1 Hf and 1 Si; N to 1 Hf"}, "top": {"eV_against_the_top_on_the_structures_mesh": 0.0, "parting_Hf1–N5_Å": 3.95, "bonded": "Hf to 4 Hf and 2 Si; C to 1 Hf and 1 Si; H to 1 Hf; N to 1 Hf"}, "after": {"eV_against_the_top_on_the_structures_mesh": -0.25, "parting_Hf1–N5_Å": 4.33, "bonded": "Hf to 4 Hf and 2 Si; C to 1 Si; N to 2 Hf"}}, "at_the_top": {"bonds_to_the_slab_Å": {"Hf1–Si(s)": [2.49, 2.81], "Hf1–Hf(s)": [3.06, 3.11, 3.17, 3.65], "C2–Si(s)": [1.97], "C2–Hf(s)": [2.63], "H4–Hf(s)": [2.2], "N5–Hf(s)": [2.12]}, "own_bonds_Å": {"C2–H3": 1.11, "C2–H4": 1.16, "C2–N5": 1.44, "N5–C6": 1.46, "C6–H7": 1.11, "C6–H8": 1.1, "C6–H9": 1.11}, "bader_charge_e": -0.75, "bader_charges_e": {"Hf1": 0.45, "C2": -0.31, "H3": 0.03, "H4": -0.07, "N5": -1.17, "C6": 0.32, "H7": -0.0, "H8": 0.01, "H9": -0.01}, "work_function_eV": {"clean": 4.4, "with_it": 3.46}, "d_band_centre_of_the_bonded_atoms_when_clean_eV": 1.44, "largest_move_of_a_slab_atom_Å": 0.43, "wavenumbers_cm-1": "4 53 75 144 153 180 194 227 291 403 587 689 942 1041 1070 1100 1137 1194 1382 1417 1428 1494 2365 2825 2862 2909 3003", "structure_Å": "Hf1 0.00 0.00 1.33; C2 3.99 -2.14 1.38; H3 4.21 -1.71 2.39; H4 4.90 -2.85 1.27; N5 2.74 -2.84 1.30; C6 2.51 -3.79 2.38; H7 3.28 -4.58 2.39; H8 1.53 -4.27 2.26; H9 2.54 -3.27 3.35; Si(s) -0.31 -0.15 -1.13; Hf(s) -2.93 -0.08 -0.85; Hf(s) 2.07 1.07 -0.81; Hf(s) -0.82 2.37 -0.41; Hf(s) 1.50 -2.19 -0.29; Si(s) -1.20 -2.21 0.08; Hf(s) 4.52 -3.52 -0.79; Si(s) 3.93 -0.72 0.02"}}, "doubts": ["Some of these results are doubtful; see the notes after them."], "notes_on_the_results": {"doubts": ["On a rigid slab the saddle has no imaginary mode, so its lowest one is left out of the rates."]}, "run_times": ["a search for a fragment's poses with the learned potential PET-MAD (57 atoms): 440 s on 16 vCPUs (AMD EPYC).", "a search for a step's saddles with the learned potential PET-MAD (57 atoms): 1,132 s on 16 vCPUs (Intel Xeon).", "rev-vdW-DF2 search for a saddle and its ends in our DFT code, with the learned potential PET-MAD choosing the steps, 2 runs (57 atoms): 573 to 644 s each on 16 vCPUs (AMD EPYC, Intel Xeon).", "rev-vdW-DF2 relaxation of a slab in our DFT code (48 atoms): 69 s on 16 vCPUs (Intel Xeon).", "rev-vdW-DF2 single point on a slab in our DFT code, with a search for lower electronic states, 3 runs (48 to 57 atoms): 25 to 676 s each on 16 vCPUs (Intel Xeon).", "r²SCAN+rVV10 single point on a slab in our DFT code, with a search for lower electronic states, 2 runs (48 to 57 atoms): 90 to 119 s each on 16 vCPUs (AMD EPYC).", "optB88-vdW single point on a slab in our DFT code, with a search for lower electronic states, 2 runs (48 to 57 atoms): 50 to 78 s each on 16 vCPUs (AMD EPYC, Intel Xeon).", "RPBE single point on a slab in our DFT code, with a search for lower electronic states, 2 runs (48 to 57 atoms): 24 to 90 s each on 16 vCPUs (AMD EPYC, Intel Xeon).", "searches for saddles and their ends with a learned potential, and not DFT (57 atoms): 28 s on one shared H100.", "rev-vdW-DF2 force constants of an adsorbate by finite differences in our DFT code, 2 runs (57 atoms): 368 to 539 s each on 16 vCPUs (AMD EPYC)."]}